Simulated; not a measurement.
{"formula": "Y3Pd5", "space_group": "Cmcm", "property": "optical response and colour of a metal", "method": {"name": "r²SCAN", "program": "dft", "known_error": "In our tests on 21 metals, its reflectance near 633 nm missed the measured one by 4 percentage points in the median, but by 19 to 28 in copper, TiN and AuAl₂, and in an earlier test by 38 in VN."}, "notes": ["The spectrum is that of independent particles, without local fields or spin–orbit coupling. The free electrons' damping isn't calculated, but taken as 0.1 eV. The transitions between bands are smeared by 0.1 eV, and their lifetimes, which would smooth peaks and dips, are left out.", "A reflectance is a flat surface's at normal incidence, and the colour is that of its mirror reflection in daylight. They and ε are means over polarisations. The film is free-standing and has that mean ε, and the sunlight is AM1.5G. The sphere is far smaller than the wavelength, and a value for a range is a mean over photon energy.", "The lowest plasmon is taken as the first energy at which ε₁ rises through zero with an ε₂ under 2, or under 5 if that zero is sharp. The strongest peak of energy loss can lie far higher. Over 8 eV ε₁ often grazes zero, so the plasmon can be many eV wide, and another zero could have counted. Its energy hasn't been tested against measurement."], "structure": {"cell": {"a": 9.173, "b": 7.137, "c": 9.598}, "sites": [["Y", "4c", 0, 0.1212, 0.25], ["Y", "8e", 0.2975, 0, 0], ["Pd", "4c", 0, 0.5199, 0.25], ["Pd", "8f", 0, 0.1865, 0.548], ["Pd", "8g", 0.2221, 0.7806, 0.25]], "relaxed_in": "r²SCAN", "starting_structure": "a calculated one from the Open Quantum Materials Database"}, "values": {"unscreened_plasma_energy_of_free_electrons_eV": 3.43, "least_unscreened_plasma_energy_over_polarisations_eV": 3.03, "polarisation_of_plasmon_and_onset": "along c", "lowest_plasmon_eV": 10.79, "interband_onset_eV": null, "reflectance_percent": {"450 nm": 47, "550 nm": 47, "633 nm": 51, "650 nm": 51}, "permittivity_at_633_nm": {"ε1": -0.55, "ε2": 16}, "interband_ε2": {"0.5 eV": 63, "0.75 eV": 36, "1 eV": 32, "1.25 eV": 26, "1.5 eV": 20, "2 eV": 15, "3 eV": 12, "5 eV": 7.7}, "plasmonic_quality_−ε1/ε2_at_633_nm": 0.03, "colour_CIELAB": {"L*": 75, "a*": 2, "b*": 1, "C*": 2}, "sunlight_absorbed_by_an_opaque_piece_percent": 44, "daylight_through_a_10_nm_film_percent": 30, "width_of_hyperbolic_range_eV": 0.0, "absorption_of_a_small_sphere_in_water_um2_per_um3": {"400 to 700 nm": 17, "700 to 1350 nm": 6.3}, "mean_interband_ε2_from_800_to_2500_nm": 33}, "ground_state": {"method": "r²SCAN", "program": "dft", "energy_above_hull_meV_per_atom": 0, "magnetic_order": "none"}, "notes_on_the_results": {"notes": ["The free electrons' plasma energy is 3.43 eV (3.4 along a, 3.0 along b and 3.8 along c). The plasmon is given for light polarised along c, where the crystal conducts best. That polarisation's ε₁ first rises through zero at 1.89 eV, but with an ε₂ of 13 that is too damped to count as a plasmon. The lowest zero that is sharp, or has little loss, is the plasmon at 10.79 eV.", "For light polarised along c, the ε₂ of the transitions between bands is already over 1 at 0.3 eV, the lowest energy that is looked at, so no onset is given. A clear window, in which it stays under 1 just above the plasmon, is looked for only where the plasmon lies under 5 eV.", "At 633 nm, by axis, ε is 0.23 + 19i along a, −2.3 + 16i along b and 0.39 + 13i along c. Depending on the polarisation, it reflects 53% along a, 53% along b and 46% along c, a contrast of 7 points.", "The absorption of a small sphere of it in water has no strong, clear peak between 0.5 and 5 eV, but rises to 66 μm² per μm³ by 5 eV. The sphere's plasmon needs ε₁ near −3.5 and a small ε₂.", "From 1.87 eV to 3.37 eV, ε₁ is negative for one polarisation and positive for another, and that is the widest of several such stretches. But to count as hyperbolic it has to be larger in size than ε₂ in both, and no such range is 0.05 eV wide. Within that stretch it comes nearest at 2.64 eV, where ε is −2.7 + 15i along a, 1.5 + 12i along b and 2.7 + 15i along c."]}, "run_times": {"this_property": ["r²SCAN single point with independent-particle optics (16 atoms, 192 k-points, 171 empty bands): 69 min on 4 vCPUs (Intel Xeon)."]}}